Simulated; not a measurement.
{"formula": "Co3O4", "space_group": "Fd-3m", "property": "the optical frequencies, with the atoms that move in each", "method": {"name": "lattice dynamics at Γ, starting from the crystal as relaxed in optB88-vdW", "program": "VASP 6.6.1", "run_in": "optB88-vdW", "as_run": ["VASP calculated the vibrations at Γ from displacements in optB88-vdW, for the relaxed crystal, in its magnetic order."], "in_general": "The harmonic frequencies at the zone centre of the primitive cell are calculated in the ground state's own method and magnetic order, for a metal or an insulator. They leave out the longitudinal shift, anharmonicity and the rest of the zone, so they can't show that a crystal is stable. Against 15 or more crystals' measurements, r²SCAN's and HSE06's highest frequency was typically 2 or 3% off, more if soft. Our DFT code gives the force constants, or VASP the forces on displaced atoms, from which our own scripts take them. The scripts impose the crystal's symmetry and the acoustic sum rule, and find the modes."}, "notes": ["VASP calculated the vibrations at Γ from displacements in optB88-vdW, for the relaxed crystal, in its magnetic order."], "values": {"lowest_optical_vibration_at_Γ_in_cm⁻¹": 184, "highest_vibration_at_Γ_without_the_longitudinal_shift_in_cm⁻¹": 632}, "structure": {"origin_choice": 2, "cell": {"a": 8.087}, "sites": [["Co", "8a", 0.125, 0.125, 0.125], ["Co", "16d", 0.5, 0.5, 0.5], ["O", "32e", 0.2627, 0.2627, 0.2627]], "relaxed_in": "optB88-vdW", "starting_structure": "a measured one from the Crystallography Open Database"}, "notes_on_the_results": {"notes": ["Optical vibrations at Γ in cm⁻¹, each with the element that has the largest share of its kinetic energy: 184 (×3, 92% Co), 214 (×3, 88% Co), 227 (×3, 80% Co), 342 (×2, 97% Co), 369 (×3, 93% Co), 429 (×3, 100% O), 452 (100% Co), 458 (×2, 100% O), 491 (×3, 95% O), 497 (×3, 80% O), 515 (×2, 97% O), 533 (×3, 67% O), 573 (×3, 97% O), 602 (×3, 88% O), 630 (100% O), 632 (100% O). In a polar crystal these are the transverse frequencies.", "Each element's frequency in cm⁻¹, if one of its atoms moved in every primitive cell, all in step, with the other atoms held, as a root mean square over sites and directions: Co 315 and O 506. The root mean square of all the frequencies at Γ, with the three acoustic ones as zero, is 434 cm⁻¹."]}, "run_times": {"this_calculation": ["VASP, optB88-vdW forces in one displaced cell for Γ phonons, 4 runs (14 atoms, 7×7×7 k-mesh, spin-polarised): 8.5 to 13 min each on 16 vCPUs (AMD EPYC), summing to 44 min."]}}